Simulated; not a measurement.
{"material": "amorphous SiO₂/largely crystalline HfO₂ with an oxide layer of 50% Dy and 50% Hg", "family": "dipole layers between amorphous silica and largely crystalline hafnia", "design": {"dopant": "Hg", "codopant": "Dy", "share": 50}, "added_cations_1e14_per_cm2": {"Dy": 3.63, "Hg": 3.63}, "method": "Learned potentials made this structure. NEP89 quenched the two films, and PET-MAD relaxed them, and then, with every mass set to 25 u, melted the middle of the stack at 5000 K, held it at 3200 K for 4.5 ps, cooled it to 1400 K in 9 ps and then to 100 K, and relaxed it. r²SCAN in our DFT code at 500 eV (PAW, Γ point, dipole correction) then relaxed it for up to 12 steps, towards 0.12 eV/Å. Atoms tagged 0 stayed where the potentials put them, and those tagged 2 moved as one body. The undoped stacks' and crystalline oxides' values were calculated beforehand in our DFT code, with the same PAW files. A threshold shift is the vacuum step of a blank, which is the same stack with a layer of HfO₂, less this stack's. The learned potential is poor for open 4f shells, so it melted Y in place of Dy, and only the DFT relaxation tells the two apart. There Dy is trivalent, with its 4f electrons held in the core, so their levels are left out of the gap.", "check_against_measurements": "This method missed its check: for six elements, differences between mean shifts were 0.32 V off, where 0.25 was allowed and predicting no change gives 0.44. That supports a large change's direction, and not its size. The other quantities are unchecked. Measured with Dy alone, in other stacks: about −0.25 V from a 1 nm cap, of which an unknown share reached the interface (Van Elshocht et al., Journal of Vacuum Science and Technology B 27, 209, 2009). No measured shift was compared for Hg.", "limits": "There is no silicon channel, gate metal or fixed charge, and the layer was put at the interface by hand. The potentials have no explicit long-range electrostatics. PET-MAD's energies favour large dipoles more than r²SCAN's do, so it probably exaggerates differences between layers. The slab's free faces can set its gap. The melt's height is fixed by an assumed volume for each oxide, which the added thickness mostly repeats.", "note": "This is one small glass. Its step scatters from glass to glass by 0.6 to 1.2 V, depending on the layer, so only the mean of many is a prediction. A state's shares are as our DFT code divides it among the atoms, and another division would give other shares.", "caution": "Some of these results are doubtful; see the notes after them.", "zero_of_the_shifts": "The blank only adds HfO₂ to HfO₂, which should shift nothing, yet its vacuum step lies 0.26 ± 0.05 V from that of the stack with no layer, for an unknown cause. So the zero of these shifts is unsure by about that much, and those from the blank were mostly more negative than the measured ones.", "left_out_of_the_mean_because": "the gap was under 0.2 eV", "r2SCAN": {"vacuum_step_hafnia_less_silica_eV": -0.495, "slab_gap_eV": 0.038, "highest_filled_state_shares": {"Si": 0.0, "O": 0.9, "Hf": 0.05, "Hg": 0.05, "Dy": 0.0}, "lowest_empty_state_shares": {"Si": 0.02, "O": 0.5, "Hf": 0.01, "Hg": 0.46, "Dy": 0.0}, "threshold_shift_V": -1.045, "largest_force_left_eV_per_angstrom": 0.779, "dopants": {"Dy": {"effective_coordination_number": 5.59, "oxygen_bond_angstrom": 2.286, "share_of_its_oxygens_on_Si": 0.56, "share_of_its_oxygens_on_Hf": 0.56}, "Hg": {"effective_coordination_number": 2.35, "oxygen_bond_angstrom": 2.121, "share_of_its_oxygens_on_Si": 0.8, "share_of_its_oxygens_on_Hf": 0.4}}, "Si_O_Si_bridges": 41, "oxygens_on_one_Si": 15, "O_O_bonds": 0}, "structure_from_the_learned_potentials": {"cell_angstrom": [10.5, 10.5, 30.0], "elements": "Si O Si O O O O Si Si Si O Si Si O O O O O Si O O O Si Si O O Si O O Si Si O Si O O O O O Si O O Si O O O O O Si Si O O O O Si Si O O O O O O Si Si O O O O Si O Si O O O Hf Hf O Hf Hf O Hf Hf O O O O O O O O O Hf Hf Hf O O O O O O O Hf Hf Hf Hf O O O O Hf O O O Hf O O Hf O O O O O Hf O O O O O Hf O O O O Hf O Hf Hf Hf Hf O O O O O Hf Hg O Hg O O O O O Hg Dy Dy O Hg O Dy O Dy O", "tags": "111110010000110110011101010101100001001110000101001011000001110010111011222111211211211111222111121211121212111112122212112122121112111112111221111111111111111111", "positions_angstrom": [[6.299, 6.796, 9.955], [0.522, 0.381, 12.574], [0.792, 3.663, 10.856], [5.62, 10.494, 11.932], [7.17, 0.834, 9.779], [4.228, 0.771, 6.287], [3.615, 0.023, 8.642], [0.564, 6.44, 10.361], [8.544, 1.323, 6.403], [1.654, 8.799, 6.908], [7.317, 7.693, 6.384], [6.32, 3.353, 6.439], [5.683, 4.305, 11.428], [6.691, 3.463, 10.352], [10.498, 6.438, 8.828], [5.114, 4.945, 12.975], [6.556, 5.732, 11.134], [3.289, 8.769, 6.738], [4.272, 9.977, 7.257], [6.388, 8.255, 10.754], [2.896, 1.737, 14.951], [10.469, 5.071, 11.017], [1.027, 1.058, 6.119], [6.283, 2.18, 9.461], [3.034, 5.487, 8.304], [4.83, 1.705, 10.028], [7.544, 6.204, 7.027], [5.61, 9.428, 18.476], [8.376, 9.32, 8.268], [4.808, 1.356, 11.6], [9.66, 10.356, 15.15], [3.107, 3.1, 7.413], [0.102, 6.146, 7.249], [7.594, 2.522, 5.855], [7.888, 10.376, 5.987], [6.308, 8.442, 13.401], [9.104, 5.886, 6.72], [1.35, 9.315, 8.449], [3.822, 0.984, 16.069], [9.64, 10.473, 10.298], [0.075, 7.705, 11.223], [2.081, 4.222, 7.949], [1.308, 1.248, 7.724], [0.946, 4.78, 6.941], [2.177, 1.953, 5.34], [10.24, 2.423, 10.94], [8.712, 1.345, 8.048], [5.557, 8.886, 12.042], [7.343, 9.203, 6.988], [6.665, 4.953, 6.447], [6.665, 8.959, 15.921], [1.139, 9.95, 5.86], [5.357, 2.754, 12.293], [3.556, 5.826, 9.784], [8.544, 0.18, 9.172], [5.803, 9.532, 7.379], [6.145, 2.661, 7.918], [0.892, 7.412, 6.599], [7.179, 6.339, 8.606], [3.393, 1.24, 12.321], [1.423, 3.712, 9.34], [0.232, 0.876, 11.115], [2.012, 0.276, 8.836], [4.918, 3.121, 5.602], [2.22, 6.422, 10.527], [10.025, 1.533, 5.758], [1.653, 0.734, 10.298], [7.461, 8.662, 14.537], [4.225, 4.604, 10.627], [3.613, 2.255, 6.113], [4.734, 6.888, 9.515], [3.945, 8.516, 12.342], [2.099, 9.692, 22.811], [9.105, 8.021, 23.941], [0.366, 5.584, 22.333], [0.44, 6.25, 20.428], [9.055, 2.704, 21.793], [9.561, 2.435, 17.15], [9.114, 4.594, 22.838], [3.83, 4.764, 19.024], [5.649, 7.882, 20.204], [7.355, 6.776, 24.069], [5.231, 6.691, 18.564], [5.759, 4.144, 18.757], [5.603, 1.628, 23.515], [2.864, 8.76, 18.447], [7.268, 8.804, 20.815], [7.933, 7.666, 18.357], [5.247, 1.743, 16.218], [3.922, 8.922, 20.637], [3.846, 0.293, 23.348], [7.347, 0.292, 23.36], [5.602, 8.029, 23.934], [3.72, 6.231, 20.434], [4.017, 3.714, 21.116], [7.829, 1.134, 17.592], [8.895, 9.902, 19.311], [3.857, 9.215, 24.651], [0.687, 9.812, 14.878], [9.105, 1.624, 23.531], [0.089, 0.489, 19.577], [2.059, 5.45, 16.415], [7.674, 9.589, 17.711], [3.866, 5.587, 22.331], [2.233, 3.568, 19.472], [2.104, 1.628, 23.513], [7.421, 1.294, 21.586], [2.094, 7.122, 22.134], [7.218, 5.593, 18.243], [3.981, 1.181, 21.503], [3.235, 0.773, 17.572], [7.221, 6.252, 20.364], [2.238, 2.592, 21.354], [5.616, 4.601, 22.828], [2.084, 0.928, 19.998], [0.344, 0.29, 23.358], [5.596, 7.121, 22.129], [3.855, 6.774, 24.072], [8.482, 9.872, 14.091], [0.351, 9.21, 24.66], [0.468, 4.059, 17.06], [3.922, 0.142, 19.483], [7.345, 9.214, 24.66], [0.406, 0.804, 17.638], [2.114, 4.598, 22.83], [0.356, 6.77, 24.078], [0.335, 3.732, 21.207], [7.37, 5.585, 22.331], [9.781, 2.509, 19.243], [7.81, 3.666, 17.211], [2.468, 5.215, 14.382], [5.604, 9.694, 22.799], [6.291, 2.382, 17.791], [0.501, 8.871, 19.984], [0.366, 4.553, 19.175], [8.892, 7.952, 20.152], [5.719, 2.573, 21.655], [2.101, 8.024, 23.94], [7.383, 3.72, 21.227], [9.144, 5.376, 18.733], [0.089, 1.196, 21.521], [9.108, 7.118, 22.133], [9.099, 9.688, 22.814], [2.12, 7.632, 20.018], [9.443, 7.408, 12.81], [3.643, 4.572, 17.0], [3.252, 6.779, 13.301], [1.944, 6.014, 18.467], [9.292, 9.481, 16.487], [5.414, 1.612, 19.468], [3.661, 9.903, 15.526], [1.858, 3.564, 12.015], [8.667, 3.809, 13.706], [1.659, 9.572, 16.868], [3.358, 3.319, 13.417], [8.323, 7.259, 14.454], [6.258, 5.413, 14.62], [9.579, 1.465, 15.367], [4.728, 7.989, 16.872], [6.414, 6.223, 16.432], [2.371, 10.309, 13.52], [2.597, 7.368, 16.121]]}, "structure_after_r2SCAN": {"cell_angstrom": [10.5, 10.5, 30.0], "elements": "Si O Si O O O O Si Si Si O Si Si O O O O O Si O O O Si Si O O Si O O Si Si O Si O O O O O Si O O Si O O O O O Si Si O O O O Si Si O O O O O O Si Si O O O O Si O Si O O O Hf Hf O Hf Hf O Hf Hf O O O O O O O O O Hf Hf Hf O O O O O O O Hf Hf Hf Hf O O O O Hf O O O Hf O O Hf O O O O O Hf O O O O O Hf O O O O Hf O Hf Hf Hf Hf O O O O O Hf Hg O Hg O O O O O Hg Dy Dy O Hg O Dy O Dy O", "tags": "111110010000110110011101010101100001001110000101001011000001110010111011222111211211211111222111121211121212111112122212112122121112111112111221111111111111111111", "positions_angstrom": [[6.336, 6.821, 9.95], [0.534, 0.36, 12.557], [0.753, 3.667, 10.837], [5.774, 10.522, 12.002], [7.186, 0.845, 9.798], [4.228, 0.771, 6.287], [3.615, 0.023, 8.642], [0.575, 6.429, 10.354], [8.544, 1.323, 6.403], [1.654, 8.799, 6.908], [7.317, 7.693, 6.384], [6.32, 3.353, 6.439], [5.776, 4.354, 11.384], [6.738, 3.482, 10.338], [10.498, 6.438, 8.828], [5.179, 4.895, 12.923], [6.636, 5.77, 11.141], [3.289, 8.769, 6.738], [4.272, 9.977, 7.257], [6.448, 8.284, 10.739], [2.881, 1.91, 14.854], [10.452, 5.082, 11.022], [1.027, 1.058, 6.119], [6.318, 2.193, 9.451], [3.034, 5.487, 8.304], [4.875, 1.738, 10.071], [7.544, 6.204, 7.027], [5.71, 9.766, 18.421], [8.376, 9.32, 8.268], [4.914, 1.342, 11.623], [9.704, 10.634, 15.125], [3.107, 3.1, 7.413], [0.102, 6.146, 7.249], [7.594, 2.522, 5.855], [7.888, 10.376, 5.987], [6.464, 8.46, 13.398], [9.104, 5.886, 6.72], [1.35, 9.315, 8.449], [3.87, 1.186, 15.93], [9.639, 10.466, 10.298], [0.122, 7.732, 11.184], [2.081, 4.222, 7.949], [1.308, 1.248, 7.724], [0.946, 4.78, 6.941], [2.177, 1.953, 5.34], [10.218, 2.411, 10.95], [8.712, 1.345, 8.048], [5.67, 8.902, 12.055], [7.343, 9.203, 6.988], [6.665, 4.953, 6.447], [6.732, 9.291, 15.873], [1.139, 9.95, 5.86], [5.618, 2.669, 12.386], [3.572, 5.794, 9.789], [8.544, 0.18, 9.172], [5.803, 9.532, 7.379], [6.145, 2.661, 7.918], [0.892, 7.412, 6.599], [7.179, 6.339, 8.606], [3.489, 1.301, 12.309], [1.406, 3.715, 9.334], [0.239, 0.87, 11.099], [2.012, 0.276, 8.836], [4.918, 3.121, 5.602], [2.237, 6.375, 10.54], [10.025, 1.533, 5.758], [1.661, 0.751, 10.296], [7.56, 8.836, 14.562], [4.282, 4.564, 10.633], [3.613, 2.255, 6.113], [4.752, 6.869, 9.576], [4.059, 8.593, 12.343], [2.185, 10.05, 22.647], [9.191, 8.379, 23.777], [0.452, 5.942, 22.169], [0.492, 6.722, 20.265], [9.128, 3.073, 21.656], [9.62, 2.819, 17.089], [9.2, 4.953, 22.675], [3.917, 5.068, 18.892], [5.715, 8.194, 20.025], [7.442, 7.134, 23.905], [5.354, 6.978, 18.394], [5.858, 4.466, 18.591], [5.689, 1.987, 23.352], [3.21, 8.944, 18.207], [7.418, 9.006, 20.592], [7.941, 7.963, 18.116], [5.322, 1.981, 15.995], [3.972, 9.268, 20.492], [3.932, 0.651, 23.184], [7.433, 0.651, 23.196], [5.688, 8.387, 23.771], [3.852, 6.587, 20.258], [4.106, 4.082, 20.932], [7.886, 1.505, 17.544], [9.025, 10.121, 19.272], [3.944, 9.573, 24.487], [0.755, 10.167, 14.957], [9.192, 1.983, 23.368], [0.161, 0.853, 19.415], [2.126, 5.715, 16.282], [7.703, 9.94, 17.732], [3.952, 5.946, 22.168], [2.287, 3.897, 19.338], [2.191, 1.987, 23.35], [7.488, 1.677, 21.424], [2.18, 7.48, 21.971], [7.271, 5.926, 18.062], [4.052, 1.571, 21.332], [3.293, 1.026, 17.435], [7.315, 6.574, 20.171], [2.322, 2.932, 21.234], [5.702, 4.959, 22.664], [2.141, 1.213, 19.82], [0.431, 0.649, 23.194], [5.682, 7.479, 21.965], [3.941, 7.132, 23.908], [8.5, 10.13, 14.038], [0.437, 9.569, 24.496], [0.495, 4.417, 16.954], [4.018, 0.49, 19.339], [7.431, 9.572, 24.496], [0.408, 1.191, 17.457], [2.201, 4.957, 22.666], [0.442, 7.128, 23.914], [0.398, 4.135, 21.025], [7.457, 5.943, 22.167], [9.845, 2.899, 19.084], [7.881, 4.037, 17.04], [2.535, 5.333, 14.267], [5.69, 10.052, 22.635], [6.317, 2.722, 17.616], [0.799, 9.23, 19.178], [0.475, 4.946, 19.05], [9.03, 8.0, 19.868], [5.799, 2.976, 21.557], [2.188, 8.382, 23.776], [7.465, 4.096, 21.063], [9.226, 5.864, 18.678], [0.178, 1.578, 21.338], [9.194, 7.476, 21.969], [9.185, 10.046, 22.65], [2.291, 7.967, 19.836], [9.601, 7.57, 12.854], [3.715, 4.82, 16.868], [3.261, 6.904, 13.216], [2.05, 6.302, 18.336], [9.318, 9.81, 16.461], [5.462, 1.961, 19.248], [3.809, 10.12, 15.399], [1.831, 3.556, 11.984], [7.402, 1.967, 14.056], [1.589, 9.752, 16.994], [3.369, 3.416, 13.314], [8.576, 7.556, 14.567], [6.035, 5.619, 14.566], [9.424, 1.764, 15.189], [4.735, 8.333, 16.74], [6.476, 6.548, 16.218], [2.422, 10.405, 13.515], [2.61, 7.609, 15.946]]}, "notes_on_the_results": {"known_limit": "Where our DFT code holds a lanthanide's 4f shell in the core, it uses pslibrary's PAW files with an added f projector. That projector was set by agreement with VASP, so a repeat in VASP isn't wholly independent. "}, "run_times": ["melt and quench of 2 cells with the learned potential PET-MAD, 64 runs (162 atoms): 2,277 to 5,205 s each on 4 vCPUs (AMD EPYC, Intel Xeon).", "r²SCAN relaxation in our DFT code, 122 runs (162 atoms): 187 to 1,549 s each on 16 vCPUs (AMD EPYC, Intel Xeon).", "HSE06 single point in our DFT code, 3 runs (162 atoms): 560 to 1,473 s each on 16 vCPUs (AMD EPYC, Intel Xeon)."]}